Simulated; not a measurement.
{"formula": "LaOCl", "space_group": "P4/nmm", "property": "vacancy", "of": {"defect": "O vacancy", "charge": 0}, "method": {"name": "r²SCAN supercell, relaxed in a fixed cell", "program": "dft", "known_error": "In 25 pure metals the vacancy's energy was 0.3 eV from the measured one on average and up to 1.1 eV off, and O's in twelve oxides 0.8 eV and up to 1.9; no alloy or metallic compound was checked, and of magnetic compounds only two oxides, whose O vacancies were 0.3 and 0.9 eV too high."}, "notes": ["It is in a supercell of 60 atoms that repeats every 11.5 Å.", "In the compound the chemical potential of O is at most its element's, and wherever it is lower, the vacancy costs less by as much.", "Only the neutral defect was calculated, though in a crystal with a gap a charged one may cost less.", "The remaining notes are on the crystal's structure and ground state.", "The gap in r²SCAN is typically 20 to 30% too narrow, by our tests."], "structure": {"origin_choice": 2, "cell": {"a": 4.119, "c": 6.947}, "sites": [["La", "2c", 0.25, 0.25, 0.1744], ["O", "2a", 0.75, 0.25, 0], ["Cl", "2c", 0.25, 0.25, 0.6317]], "relaxed_in": "r²SCAN", "starting_structure": "a measured one from the Crystallography Open Database"}, "values": {"formation_energy_with_its_atom_put_in_its_element_eV": 6.75, "the_same_with_no_atom_moved_eV": 6.87, "element_as": "O₂ molecules", "change_of_net_moment_muB": 0.0}, "ground_state": {"method": "r²SCAN", "program": "dft", "energy_above_hull_meV_per_atom": 0, "magnetic_order": "none"}, "notes_on_the_results": {"notes": ["Relaxing moves the nearest atoms: 4 La by 0.06 Å outwards.", "The crystal's gap in r²SCAN is 4.56 eV, and the vacancy leaves 2.0 electrons in it, about 3.8 eV above the valence band.", "A learned potential (PET-OMat) gave DFT its first guess, and found no other low minimum by pushing the atoms around this vacancy."]}, "run_times": {"this_property": ["The learned potential PET-OMat, relaxations of a supercell with a vacancy (59 atoms, 1 defect position): 27 s on 16 vCPUs (AMD EPYC).", "r²SCAN relaxation in a fixed cell, 2 runs (4 k-points): 18 s (59 atoms, 6 steps) and 18 s (60 atoms, 4 steps) on 16 vCPUs (Intel Xeon).", "r²SCAN single point, 5 runs: from 6 s (6 atoms, 40 k-points) to 1.8 min (59 atoms, 4 k-points, spin-polarised) on 4 vCPUs (Intel Xeon), summing to 4.4 min.", "r²SCAN single point (59 atoms, 16 k-points): 11 s on 16 vCPUs (AMD EPYC).", "Together these used 37 vCPU-minutes.", "Its runs, timed or not, include those on the perfect crystal, but not any shared ones behind its element's energy."]}}